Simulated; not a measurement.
{"formula": "BaCuSeF", "space_group": "P4/nmm", "property": "the band gap in LAK, TASK, mTASK or HLE17, semilocal stand-ins for a hybrid", "method": {"name": "a meta-GGA made for gaps, starting from the crystal as relaxed in r²SCAN", "program": "VASP 6.6.1", "settings": {"functional": "LAK"}, "run_in": "LAK", "in_general": "Each meta-GGA is self-consistent on the ground state's structure and magnetic order, without spin–orbit coupling. Against measured gaps, our mean signed errors for s–p semiconductors and for insulators over 4.5 eV were: TASK +0.1 and −0.5 eV, mTASK +0.4 and +0.5, LAK −0.2 and −2.4, HLE17 −0.3 and −1.7, and r²SCAN −0.6 and −2.5. All were low for oxides with empty d shells, and TASK averaged −0.7 in oxides and fluorides. VASP gives the levels, and our own scripts find the band edges. Any check in GPAW calls Libxc through a wrapper of our own for LAK and HLE17, and makes some of its PAW files afresh."}, "structure": {"origin_choice": 2, "cell": {"a": 4.221, "c": 9.17}, "sites": [["Ba", "2c", 0.25, 0.25, 0.3288], ["Cu", "2a", 0.75, 0.25, 0], ["Se", "2c", 0.25, 0.25, 0.8483], ["F", "2b", 0.75, 0.25, 0.5]], "relaxed_in": "r²SCAN", "starting_structure": "a calculated one from the Materials Project"}, "values": {"band_gap_in_LAK_in_eV": 1.85, "excess_of_the_least_direct_gap_over_the_band_gap_in_LAK_in_eV": 0}, "notes_on_the_results": {"notes": ["Band gap in LAK, by VASP, on the structure that r²SCAN gave: 1.85 eV, direct, at Γ.", "Band gap in r²SCAN itself, by our DFT code in the ground state: 1.73 eV, direct, at Γ."]}, "run_times": {"this_calculation": ["VASP, LAK ground state and band-edge search (8 atoms, 64 k-points): 2.5 min on 16 vCPUs (AMD EPYC)."]}}